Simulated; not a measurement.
{"title": "On chlorinated monoclinic HfO₂(-111), with 9.2 Cl per nm², one Hf atom takes 1 OiPr in exchange for the surface's halide", "sort": "ligand exchange", "process": "A model of a step in thermal atomic layer etching. Materials and reagents are varied systematically, so this pair needn't be a known or workable etch.", "surface": "chlorinated monoclinic HfO₂(-111), with 9.2 Cl per nm². The reacting atom is one of the top Hf atoms, chosen for its bonds to Cl. As prepared it has 4 O and 3 Cl as neighbours, of which no Cl is terminal. But the starting surface here is a rebuilt form that a search found, 0.76 eV below the prepared one in r²SCAN+rVV10, in which the Hf atom has already come out onto the surface, 3.2 Å from its site, and has 5 Cl and 1 O as neighbours. Some O and Cl have also changed sites.", "notation": "Each energy is that of its equation's right side less the left, so it's negative where energy is released. What isn't in square brackets is a gas. OiPr is isopropoxide.", "series": [{"series": "On chlorides, heavier halides and chlorinated surfaces, a metal atom takes 1 OiPr in exchange for the surface's halide", "what_changes": "the surface", "here": "chlorinated monoclinic HfO₂(-111), with 9.2 Cl per nm²"}, {"series": "On chlorinated monoclinic HfO₂(-111), with 9.2 Cl per nm², one Hf atom takes 1 of an anionic ligand in exchange for the surface's halide", "what_changes": "the ligand", "here": "OiPr"}, {"series": "On chlorinated monoclinic HfO₂(-111), with 9.2 Cl per nm², one Hf atom takes one OiPr after another", "what_changes": "their number", "here": 1}], "method": {"slab": "The slab was cut from the bulk crystal, with 3 trilayers, of which the lowest is held. Some of the top layer's O were each exchanged for two Cl, at places that were sought with the learned potential PET-MAD and ranked in r²SCAN+rVV10. Its back has the same ending, which is held too. For this record DFT relaxed all but the 42 held atoms of the slab's 120 (Hf₃₆O₆₀Cl₂₄), in a periodic cell of 11.87 by 12.09 Å at 114° (1.31 nm²) that is 30 Å high.", "dft": "Plane-wave PAW DFT in our DFT code, with a cutoff of 570 eV (around which the plane waves fade out), the Γ point alone, Gaussian smearing of 0.02 eV and a dipole correction. Each gas is one molecule in a box, at the same cutoff. Structures were converged on r²SCAN+rVV10's own forces, to 0.03 eV/Å unless a doubt says otherwise, by our optimiser, in which a learned potential only chooses the next point. Each energy is then a single point with a search for lower electronic states, magnetic ones included. The values in HSE06-D3(BJ), rev-vdW-DF2, RPBE and ωB97M-V are such single points on r²SCAN+rVV10's structures, and not those methods' own minima or saddles. RPBE has no dispersion term, so can put a state that dispersion binds, as it does a large adsorbed molecule, far too high.", "search": "Each changed surface was searched with the potential PET-MAD-S 1.6, learned from r²SCAN without spin, with D3(BJ) added, in 288 to 528 relaxations from random starts, short hot dynamics, ligands placed anew and hops of anions. Only forms in which every ligand is whole and bonded to the reacting atom, and no other metal atom has moved by over 1.6 Å, were counted. Those counts include a deeper search, from new starts and with more moves of anions, for the starting surface, the surface with 1 OiPr on its Hf atom and 1 Cl fewer and the surface without its Hf atom and 4 Cl. The prepared surface stays the start unless DFT puts another form over 0.1 eV lower. The vacancy was also searched without the limit on moves, which gained 0.1 eV at most. More starts were then made from these states' forms and their relatives' (with other ligands, or more or fewer, on this slab or a like one), and most were first relaxed and ranked with a second learned potential. Such a start led DFT to the given form of [the starting surface] and [the surface with 1 OiPr on its Hf atom and 1 Cl fewer]. This record's counts and times leave out that ranking, and the starts that weren't kept. Molecules' shapes and spins were searched with the learned potential OrbMol-v2. DFT relaxed the lowest one or few of each, and its own lowest is given. A lower form may exist."}, "known_errors": ["This sort missed our check against the temperatures at which chlorosilanes and TiCl₄ begin to etch fluoride powders, which tests only an order. Over 17 cases, the energy of an atom's whole removal from one flat face in r²SCAN+rVV10 put 28 of 38 like pairs (74%) in the measured order, where the mark was 75% and chance gives 50%. Those cases rest on seven slabs, and no other ligand or sort of surface was tested.", "A search with twice the effort and another seed led DFT to a form of one of the changed surfaces over 0.1 eV lower in 11 of 46 repeated cases (by up to 1.33 eV). Those repeats were made without any deeper search. On halides, slabs with 1.5 to 2.1 times the atoms changed 12 cases' energies by 0.076 eV on average (2.1% of their mean size), and by at most 0.22. VASP, on the same structures and where it found the same total moments, changed 26 cases' energies by 0.035 eV on average (1.3% of their mean size), and by at most 0.18. A finer k-mesh changed 24 cases' energies by 0.007 eV on average (0.2% of their mean size), and by at most 0.08.", "With two or more ligands on the atom, one search alone can miss a far lower form. ", "Molecules and crystals passed our check of the changes between like cases, against measured or tabulated enthalpies, which include the vibrations that these energies lack. r²SCAN+rVV10's mean errors, with their shares of the enthalpies' mean size, were 0.17 eV (5%) for 19 sublimations of halides, 0.10 eV (9%) for 13 gaseous dimers and adducts, 0.31 eV (33%) for 9 gas reactions that each exchange two to four F for Cl (half of it from InF₃ alone) and 0.33 eV (35%) for 4 reactions that form gaseous acetylacetonates. In the first two groups its values mostly lie above the enthalpies. On r²SCAN+rVV10's structures the four shares were 4, 8, 50 and 52% in HSE06-D3(BJ); 11, 10, 39 and 46% in rev-vdW-DF2; 43, 42, 41 and 53% in RPBE; 4, 5, 35 and 24% in ωB97M-V.", "Energies are electronic ones, extrapolated to no smearing, with no zero-point, thermal or entropy terms and no spin–orbit coupling. They hold for this slab and coverage, and the slab's size wasn't varied for this case.", "These are differences between minima. No barrier was calculated, nor any decomposition of the ligands, and each gas is the one written molecule, though some would condense or form larger ones."], "doubts": ["Its Cl are crowded, as close as about 3 Å, so taking one off also releases strain."], "values": [{"quantity": "energy to take up the last ligand from its acid", "definition": "[the starting surface] + iPrOH → [the surface with 1 OiPr on its Hf atom and 1 Cl fewer] + HCl", "eV": {"r²SCAN+rVV10": -0.37, "HSE06-D3(BJ)": -0.33, "rev-vdW-DF2": -0.36, "RPBE": -0.09, "ωB97M-V": -0.42}, "agreement": "The 4 methods with dispersion agree on the sign, and span 0.09 eV, or 24% of r²SCAN+rVV10's value. RPBE, without dispersion, has the same sign as r²SCAN+rVV10."}, {"quantity": "energy for the atom to leave with its ligands", "definition": "[the surface with 1 OiPr on its Hf atom and 1 Cl fewer] → [the surface without its Hf atom and 4 Cl] + HfCl₃(OiPr)", "eV": {"r²SCAN+rVV10": 2.65, "HSE06-D3(BJ)": 2.86, "rev-vdW-DF2": 2.18, "ωB97M-V": 2.9}}, {"quantity": "energy for the atom to leave as its plain halide", "definition": "[the starting surface] → [the surface without its Hf atom and 4 Cl] + HfCl₄", "eV": {"r²SCAN+rVV10": 2.27, "HSE06-D3(BJ)": 2.53, "rev-vdW-DF2": 1.85, "RPBE": 0.02, "ωB97M-V": 2.51}, "agreement": "The 4 methods with dispersion agree on the sign, and span 0.68 eV, or 30% of r²SCAN+rVV10's value."}, {"quantity": "energy of the whole removal from this site", "definition": "[the starting surface] + iPrOH → [the surface without its Hf atom and 4 Cl] + HfCl₃(OiPr) + HCl", "eV": {"r²SCAN+rVV10": 2.28, "HSE06-D3(BJ)": 2.54, "rev-vdW-DF2": 1.82, "RPBE": 0.09, "ωB97M-V": 2.48}, "agreement": "The 4 methods with dispersion agree on the sign, and span 0.72 eV, or 32% of r²SCAN+rVV10's value. RPBE, without dispersion, has the same sign as r²SCAN+rVV10."}], "notes": ["Around the vacancy, 1 of the surface's own O has changed site. That state's energy includes this, on which the methods can differ much."], "states": {"about": "All of these are r²SCAN+rVV10's, unless a key names another method. An atom's number is its place in the cell, and a bonded neighbour is any atom within about 1.3 times the sum of the covalent radii. A slab's gap and edges are those of the whole thin slab at its k-points, surface states and underside included, so they aren't the material's own. Where a molecule has no bound empty level, its LUMO is a state of its box. The dipole is the whole cell's, and is positive where its positive end is on top. Numbers differ from state to state. Positions are those of the reacting atom, its ligands and their bonded neighbours, or of the atoms around a vacancy, with the vacuum along +z.", "each": [{"state": "the starting surface", "formula": "Hf₃₆O₆₀Cl₂₄", "other_starts_relaxed_by_dft_lie_higher_by_eV": [0.72, 0.72, 0.75, 0.76], "bonded_neighbours_Å": {"Hf107": "O104 2.06, Cl109 2.29, Cl110 2.34, Cl120 2.50, Cl114 2.52, Cl116 2.86"}, "bonds_that_tie_it_to_the_surface_Å": {"Hf107": [2.06, 2.5, 2.52, 2.86]}, "bader_charges_e": {"Hf107": 2.5}, "gap_eV": {"r²SCAN+rVV10": 3.55, "HSE06-D3(BJ)": 4.51}, "band_edges_from_the_vacuum_eV": {"r²SCAN+rVV10": {"highest_filled": -7.9, "lowest_empty": -4.36}, "HSE06-D3(BJ)": {"highest_filled": -8.5, "lowest_empty": -4.0}}, "dipole_e_Å": -0.1, "positions_Å": "O104 6.71 9.08 15.71; Hf107 6.29 8.54 17.65; Cl109 7.94 8.76 19.23; Cl110 4.61 7.65 19.00; Cl114 7.03 6.25 16.92; Cl116 3.93 8.69 16.04; Cl120 5.54 10.93 17.63"}, {"state": "the surface with 1 OiPr on its Hf atom and 1 Cl fewer", "formula": "Hf₃₆C₃H₇O₆₁Cl₂₃", "other_starts_relaxed_by_dft_lie_higher_by_eV": [0.74, 0.75, 0.75, 1.05, 1.05, 1.12, 1.19], "bonded_neighbours_Å": {"Hf107": "O120 1.84, O104 2.08, Cl110 2.36, Cl119 2.53, Cl113 2.55, Cl115 2.84"}, "bonds_that_tie_it_to_the_surface_Å": {"Hf107": [2.08, 2.53, 2.55, 2.84]}, "ligands'_bonds_to_metal_atoms_Å": ["OiPr: O120–Hf107 1.84"], "rise_from_its_starting_place_Å": -0.02, "bader_charges_e": {"Hf107": 2.54, "O120": -1.17, "sum over the ligands": -0.5}, "gap_eV": {"r²SCAN+rVV10": 3.57, "HSE06-D3(BJ)": 4.55}, "band_edges_from_the_vacuum_eV": {"r²SCAN+rVV10": {"highest_filled": -7.39, "lowest_empty": -3.82}, "HSE06-D3(BJ)": {"highest_filled": -8.02, "lowest_empty": -3.47}}, "dipole_e_Å": 0.29, "positions_Å": "O104 6.70 9.08 15.66; Hf107 6.28 8.53 17.63; Cl110 4.67 7.67 19.13; Cl113 7.01 6.21 16.90; Cl115 3.91 8.67 16.08; Cl119 5.51 10.95 17.60; O120 7.72 8.76 18.74; C121 8.72 8.90 19.75; C122 8.77 7.62 20.56; C123 8.39 10.13 20.58; H124 9.67 9.05 19.22; H125 8.98 6.77 19.91; H126 7.82 7.46 21.07; H127 9.57 7.69 21.31; H128 7.44 10.00 21.09; H129 8.33 11.02 19.95; H130 9.17 10.29 21.33"}, {"state": "iPrOH", "formula": "C₃H₈O", "bonded_neighbours_Å": {"H1": "O2 0.96"}, "bader_charges_e": {"H1": 0.55, "O2": -1.11}}, {"state": "HCl", "formula": "HCl", "bonded_neighbours_Å": {"H1": "Cl2 1.28"}, "bader_charges_e": {"H1": 0.29, "Cl2": -0.29}}, {"state": "the surface without its Hf atom and 4 Cl", "formula": "Hf₃₅O₆₀Cl₂₀", "other_starts_relaxed_by_dft_lie_higher_by_eV": [0.0, 0.34, 0.34, 0.5], "bonded_neighbours_Å": {"Cl115": "Hf94 2.48, Hf101 2.60", "O104": "Hf88 1.93, Hf101 1.98", "Hf101": "O104 1.98, O98 1.98, O77 2.00, O93 2.15, O87 2.29, Cl115 2.60", "Hf94": "O99 2.06, O85 2.11, O82 2.12, O93 2.16, O73 2.22, Cl115 2.48, Cl111 2.68", "Cl108": "Hf59 2.53, Hf89 2.55", "Cl109": "Hf95 2.54, Hf100 2.62", "Hf89": "O105 2.04, O80 2.05, O85 2.20, O83 2.25, O71 2.34, Cl114 2.38, Cl108 2.55", "Hf88": "O104 1.93, O84 2.08, O92 2.14, O79 2.20, O72 2.24, O87 2.26, Cl113 2.69"}, "gap_eV": {"r²SCAN+rVV10": 3.48, "HSE06-D3(BJ)": 4.45}, "dipole_e_Å": 0.34, "positions_Å": "Hf88 2.24 9.04 14.48; Hf89 7.80 5.41 14.71; Hf94 8.46 9.37 14.71; Hf101 5.12 10.62 14.81; O104 3.85 9.27 15.52; Cl108 5.81 6.82 13.96; Cl109 3.71 5.14 16.27; Cl115 6.57 9.03 16.29"}, {"state": "HfCl₃(OiPr)", "formula": "HfC₃H₇OCl₃", "bonded_neighbours_Å": {"Hf1": "O5 1.86, Cl3 2.32, Cl4 2.33, Cl2 2.33"}, "bader_charges_e": {"Hf1": 2.46, "Cl2": -0.64, "Cl3": -0.64, "Cl4": -0.64, "O5": -1.21}, "homo_lumo_gap_eV": {"r²SCAN+rVV10": 5.91, "HSE06-D3(BJ)": 6.94}, "positions_Å": "Hf1 8.48 8.13 10.91; Cl2 9.75 6.18 10.82; Cl3 6.24 7.64 11.26; Cl4 9.26 9.56 12.57; O5 8.63 9.01 9.28; C6 8.60 9.78 8.08; C7 7.29 9.52 7.36; C8 8.81 11.24 8.43; H9 9.44 9.42 7.47; H10 7.27 10.08 6.42; H11 6.46 9.85 7.98; H12 7.17 8.46 7.14; H13 7.99 11.60 9.05; H14 8.85 11.84 7.53; H15 9.75 11.37 8.98"}, {"state": "HfCl₄", "formula": "HfCl₄", "bonded_neighbours_Å": {"Hf1": "Cl5 2.30, Cl4 2.30, Cl2 2.30, Cl3 2.30"}, "bader_charges_e": {"Hf1": 2.39, "Cl5": -0.6}}]}, "run_times": ["r²SCAN+rVV10 relaxation in our DFT code, with the learned potential PET-MAD choosing the steps, 25 runs (115 to 130 atoms): 49 to 594 s each on 16 vCPUs (AMD EPYC, AMD EPYC 9755, Intel Xeon).", "r²SCAN+rVV10 single point in our DFT code, with a search for lower electronic states, 25 runs (115 to 130 atoms): 109 to 770 s each on 16 vCPUs (AMD EPYC, AMD EPYC 9755, Intel Xeon).", "search for low forms with the learned potential PET-MAD and D3(BJ), 4 runs (115 to 130 atoms): 2,183 to 3,421 s each on 16 vCPUs (AMD EPYC, Intel Xeon).", "search for low forms with the learned potential PET-MAD and D3(BJ), 3 runs (115 to 120 atoms): 1,703 to 2,134 s each on 32 vCPUs (AMD EPYC, Intel Xeon).", "rev-vdW-DF2 single point in our DFT code, with a search for lower electronic states, 4 runs (115 to 130 atoms): 59 to 209 s each on 16 vCPUs (AMD EPYC, AMD EPYC 9755).", "RPBE single point in our DFT code, with a search for lower electronic states, 4 runs (115 to 130 atoms): 42 to 168 s each on 16 vCPUs (AMD EPYC, AMD EPYC 9755).", "HSE06-D3(BJ) single point in our DFT code, with a search for lower electronic states, 2 runs (120 to 130 atoms): 22 to 26 s each on one H100.", "ωB97M-V single point in our DFT code, with a search for lower electronic states, 2 runs (120 to 130 atoms): 77 to 86 s each on one H100.", "search for a molecule's low forms with the learned potential OrbMol-v2, 4 runs (2 to 15 atoms): 9 to 38 s each on 8 vCPUs (AMD EPYC, Intel Xeon).", "r²SCAN+rVV10 relaxation of a molecule in our DFT code, with the learned potential OrbMol-v2 choosing the steps, 4 runs (2 to 15 atoms): 13 to 60 s each on 16 vCPUs (AMD EPYC).", "r²SCAN+rVV10 single point of a molecule in our DFT code, with a search for lower electronic states, 3 runs (2 to 12 atoms): 37 to 41 s each on 8 vCPUs (AMD EPYC).", "rev-vdW-DF2 single point of a molecule in our DFT code, with a search for lower electronic states, 3 runs (2 to 12 atoms): 21 to 24 s each on 8 vCPUs (AMD EPYC).", "RPBE single point of a molecule in our DFT code, with a search for lower electronic states, 3 runs (2 to 12 atoms): 9 to 14 s each on 8 vCPUs (AMD EPYC).", "HSE06-D3(BJ) single point of a molecule in our DFT code, with a search for lower electronic states, 2 runs (2 to 12 atoms): 17 to 32 s each on 8 vCPUs (AMD EPYC).", "a run of our DFT code that needed more memory (12 atoms): 41 s on 8 vCPUs (AMD EPYC).", "ωB97M-V single point of a molecule in our DFT code, with a search for lower electronic states, 2 runs (5 to 12 atoms): 16 s each on one H200.", "ωB97M-V single point of a molecule in our DFT code, with a search for lower electronic states (2 atoms): 60 s on 8 vCPUs (AMD EPYC).", "HSE06-D3(BJ) single point in our DFT code, with a search for lower electronic states (115 atoms): 23 s on one H200.", "ωB97M-V single point in our DFT code, with a search for lower electronic states (115 atoms): 60 s on one H200.", "r²SCAN+rVV10 single point of a molecule in our DFT code, with a search for lower electronic states (15 atoms): 222 s on 16 vCPUs (Intel Xeon).", "rev-vdW-DF2 single point of a molecule in our DFT code, with a search for lower electronic states (15 atoms): 34 s on 16 vCPUs (AMD EPYC).", "RPBE single point of a molecule in our DFT code, with a search for lower electronic states (15 atoms): 48 s on 16 vCPUs (Intel Xeon).", "HSE06-D3(BJ) single point of a molecule in our DFT code, with a search for lower electronic states, 2 runs (5 to 15 atoms): 11 to 12 s each on one H100.", "ωB97M-V single point of a molecule in our DFT code, with a search for lower electronic states (15 atoms): 39 s on one H100.", "HSE06-D3(BJ) single point in our DFT code, with a search for lower electronic states (115 atoms): 547 s on 16 vCPUs (AMD EPYC).", "ωB97M-V single point in our DFT code, with a search for lower electronic states (115 atoms): 2,744 s on 16 vCPUs (AMD EPYC)."]}